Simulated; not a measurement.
{"formula": "CaVO2", "space_group": "R-3m", "property": "electronic permittivity and Born charges", "method": {"name": "HSE06 perturbation theory, with the ions held, on the structure from r²SCAN+U (U = 1 eV on V), in its magnetic order and averaged over that order's domains", "program": "dft", "known_error": "In our tests of HSE06 on 15 magnetic insulators, beside four in which it gave no value or didn't finish, the electronic permittivity was typically 6% from the measured one, and no crystal's mean error was much over 10%, except in two compounds of Eu, whose values were 20 and 51% too high."}, "notes": ["The indices and the reflectance, at normal incidence, hold well below the gap and above the vibrations, and the polarisability is by Clausius and Mossotti's relation. A single permittivity is a mean over directions, and the single index and the reflectance follow from the mean electronic permittivity. The principal indices are listed lowest first, and the birefringence is their spread.", "Tensors have x along a and y in the plane of a and b, and a Born tensor is that of the atom at its site's listed position, with a row for each direction of the field.", "The structure's stability wasn't tested in HSE06.", "The remaining notes are on the crystal's structure and ground state.", "In our tests on oxides, the gap in r²SCAN with a U missed measured ones by 0.5 eV on average, and was about as often too wide as too narrow.", "r²SCAN+U can choose the wrong magnetic order, or give one to a crystal that really has none."], "caution": "The crystal's structure or ground state is in some doubt; see the notes after the results.", "values": {"electronic_permittivity": 4.45, "refractive_index": 2.11, "principal_refractive_indices": [2.09, 2.09, 2.144], "birefringence": 0.054, "reflectance_below_the_gap": 0.127, "electronic_polarisability_Å3_per_formula_unit": 5.92, "electronic_permittivity_tensor": [[4.37, 0, 0], [0, 4.37, 0], [0, 0, 4.6]], "born_charges_e": [{"site": "Ca", "mean": 2.64, "tensor": [[2.36, 0, 0], [0, 2.36, 0], [0, 0, 3.2]]}, {"site": "V", "mean": 1.55, "tensor": [[1.91, 0, 0], [0, 1.91, 0], [0, 0, 0.82]]}, {"site": "O", "mean": -2.09, "tensor": [[-2.13, 0, 0], [0, -2.13, 0], [0, 0, -2.01]]}]}, "structure": {"cell": {"a": 3.229, "c": 15.419}, "sites": [["Ca", "3a", 0, 0, 0], ["V", "3b", 0, 0, 0.5], ["O", "6c", 0, 0, 0.2422]], "relaxed_in": "r²SCAN+U (U = 1 eV on V)", "starting_structure": "a calculated one from the Open Quantum Materials Database"}, "ground_state": {"method": "r²SCAN+U", "program": "dft", "energy_above_hull_meV_per_atom": 26, "magnetic_order": "antiferromagnetic"}, "notes_on_the_results": {"notes": ["The remaining notes are on the crystal's structure and ground state.", "The lowest calculated mixture of competing phases rests on the fitted energy of V, with which that metal's compounds are usually off by 0.1 eV for each of its atoms, and seldom by over 0.3. Alloys and other metal-rich compounds of V are left out in r²SCAN+U, and one of them might lower the mixture.", "In rougher runs, whose k-points may differ, another magnetic order has nearly the lowest one's energy, and a gap in r²SCAN+U that is about 0.4 eV narrower.", "A non-collinear magnetic order, of which none was calculated, is likely to be lower.", "In its magnetic order, a distortion strains the crystal by up to 0.4% and shifts atoms by up to 0.03 Å, which is averaged out in the structure that is given."]}, "run_times": {"this_property": ["HSE06 single point (16 atoms, 24 k-points, spin-polarised): 27 s on 16 vCPUs (AMD EPYC).", "HSE06 DFPT permittivity and Born charges with their ground state (16 atoms, 24 k-points, spin-polarised): 10 min on 16 vCPUs (AMD EPYC).", "Together these used 2.9 vCPU-hours."]}}